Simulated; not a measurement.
{"formula": "SrWO4", "space_group": "P4/nbm", "property": "point defect", "of": {"defect": "Cl on O's site"}, "method": {"name": "r²SCAN supercell at one k-point, searched from several starting structures in PBEsol, relaxed in VASP, given its energies by single points in our DFT code, corrected for its size, and set against HSE06's band edges", "program": "VASP 6.6.1 for the supercells' structures, with our DFT code for their energies, our DFT code for the band edges and the permittivity, and pydefect 0.10.1 for the correction", "known_error": "Twenty donors' levels were 0.15 eV from measured ones on average, but the seven deeper than 0.1 eV were 0.4 off and the worst 1.4; formation energies were 0.5 eV off for Schottky and Frenkel pairs, nearly all in halides, and a like calculation of neutral oxygen vacancies was 0.8 eV off. All those tests but the oxygen vacancies' had VASP's energies for the supercells, and not our DFT code's. The cells weren't relaxed again in our DFT code, which would usually change the energies only slightly. A capture's relaxation and emission peak are more sensitive to that."}, "notes": ["Charges from +1 to −1 were calculated, in a supercell of 48 atoms whose images lie 9.7 Å apart. There, at one mean-value k-point, away from Γ, VASP relaxed eleven defect structures with PBEsol, and then, with r²SCAN, the best at each charge that the defect held. A relaxation stops, often at its first step in the second functional, once it is predicted to gain under 4 meV more in the first or 8 meV in the second, and that gain is counted. One that runs out of steps may have up to 50 meV left. The size correction (after Kumagai and Oba) uses a static permittivity of 8.8 to 9.4 by axis.", "Each charge's spin was chosen at a k-point that splits degenerate levels, and in PBEsol unless another came close there, so a higher one may be the true one. Only the nearest neighbours are listed, so longer bonds may be left out. In such a compound of W, HSE06's gap may be too wide as well as too narrow, and the levels' depths err with it. The edges' error also passes into the formation energies of charged states, and of those with a shallow or localised carrier.", "The remaining notes are on the crystal's structure and ground state.", "In a wide-gap oxide of Ti, V, Nb, Ta, Mo or W, the gap in r²SCAN is typically 0 to 15% below the measured edge of absorption, by our tests."], "caution": "Some of these results are doubtful; see the notes after them.", "structure": {"origin_choice": 2, "cell": {"a": 5.864, "c": 5.079}, "sites": [["Sr", "2a", 0.25, 0.25, 0], ["W", "2d", 0.75, 0.25, 0.5], ["O", "8m", 0.0825, 0.9175, 0.2777]], "relaxed_in": "r²SCAN", "starting_structure": "a guess, made by putting other elements into another crystal's structure, and relaxing or resizing it with learned potentials"}, "values": {"host_band_gap_eV": 5.34, "stable_charges": [1, 0], "further_charges_may_be_stable": true, "transition_levels": [{"charges": "+1/0", "above_valence_band_eV": 3.61, "below_conduction_band_eV": 1.73}], "formation_energy_with_fermi_level_at_valence_band_top_eV": {"+1": -1.57, "0": 2.04}, "formation_energy_with_fermi_level_in_mid_gap_eV": 1.1, "growth_for_these_energies": {"favours_the_defect": "most", "chemical_potentials_from_elements_at_0_K_eV": {"Cl": -2.06, "O": -3.15}, "in_equilibrium_with": ["elemental W", "solid SrCl₂ from the Materials Project", "solid SrW₄O₁₂ from Alexandria"]}, "unpaired_electrons": {"+1": 0, "0": 1}, "capture_of_a_carrier": {"charge_before": 0, "captures": "hole", "zero_phonon_line_eV": 3.61, "relaxation_energy_eV": 0.78, "mean_phonon_energy_meV": 71, "huang_rhys_factor": 10.9, "classical_barrier_to_nonradiative_capture_eV": 2.58, "emission_peak_if_radiative_eV": 2.83, "emission_width_at_300_K_eV": 0.59}}, "ground_state": {"method": "r²SCAN", "program": "our DFT code", "energy_above_hull_meV_per_atom": 46, "magnetic_order": "none"}, "notes_on_the_results": {"notes": ["Aligned by the mean electrostatic potential, HSE06's valence-band top lies 0.72 eV below r²SCAN's, and its conduction-band bottom 0.39 eV above r²SCAN's, whose gap is 4.22 eV with the supercell's settings. These values leave out spin–orbit coupling, which narrows the ground state's gap by 0.03 eV. Unless it is said below, a deep level stays put while those edges move, so its depth changes by that edge's shift.", "The formation energies and levels are from single points in our DFT code with r²SCAN, at the same k-point, on the structures that VASP relaxed: the perfect cell's and the defect's at charges of +1, 0 and −1. The elements' energies are our DFT code's too, as the chemical potentials are. The structures, the spins, the orbitals that decide which states count and the relaxation that follows a capture are VASP's. So are r²SCAN's own gap and band edges above, and the energy by which the perfect crystal traps a carrier, which therefore compares only roughly with the energies here.", "At a charge of +1, it has 1 W at 2.36 Å and 2 Sr at 2.86 Å, where O had 1 W at 1.79 Å and 2 Sr at 2.60 Å, and lies 0.4 Å off the site, and one W atom has moved 0.8 Å away from the defect's site. At a charge of 0, with one unpaired electron and 79% of the atoms' spin on one W, it has 1 W at 2.42 Å, 2 Sr at 2.83 Å and 1 O at 2.85 Å, where O had 1 W at 1.79 Å, 2 Sr at 2.60 Å and 1 O at 2.64 Å, and lies 0.3 Å off the site, and one W atom has moved 0.8 Å away from the defect's site. At a charge of −1, with two unpaired electrons and 80% of the atoms' spin on one W, it has 1 W at 2.43 Å, 2 Sr at 2.79 Å and 1 O at 2.85 Å, where O had 1 W at 1.79 Å, 2 Sr at 2.60 Å and 1 O at 2.64 Å, and one W atom has moved 0.8 Å away from the defect's site.", "At a charge of 0 the defect can capture a hole from the valence-band top, which frees 3.61 eV. The atoms then move, by 2.0 amu^½ Å in mass-weighted distance, and give 0.78 eV to phonons, so the emission peaks at 2.83 eV. Of that relaxation, 0.31 eV is the correction for the cell's size, mostly for the ions' polarisation beyond it. The motion and its forces are only those within the cell. By the forces that set off that motion, the phonons' mean energy is 71 meV, and so the Huang–Rhys factor is 11. That makes the band 0.55 eV wide at half its height in the cold, and 0.59 eV at 300 K. The two states' parabolas cross 2.6 eV up, which is the classical barrier to capture without light. Any error in HSE06's gap passes into these energies. Stiff modes rule the phonons' mean energy, so the Huang–Rhys factor is a lower bound. The hole is taken from its band's edge, though by this method it first traps itself in this crystal, by 0.80 eV, which would lower the zero-phonon line by as much. In our tests in GaN, this method's emission peaks were 0.15 to 0.9 eV too low.", "At a charge of −1, but for the move of the conduction-band bottom to HSE06's, electrons are bound hardly more deeply than in the perfect crystal, if at all, and may lie on the host. So that charge isn't counted. Whether a charge more negative than 0 is stable isn't known, since that turns on an energy that this method can't give.", "These numbers aren't settled, and are only for information. With the Fermi level at the valence-band top, the formation energy came out at 6.84 eV at a charge of −1. Counted from the valence-band top, the runs put the level (0/−1) at 4.79 eV.", "Cl₂ and O₂ are taken as no richer than at 1000 K and 1 bar, and all else is at 0 K. With the Fermi level less than 1.57 eV above the valence-band top its energy is below zero, so it would form until it had pushed the Fermi level back. The supercell's shape and volume were held, and the strain around this Cl reaches its images, so the formation energies may be too high or too low.", "The remaining notes are on the crystal's structure and ground state.", "The crystal's relaxation began in space group P2/c with 12 atoms in the primitive cell, and ended within 0.03 Å of the higher symmetry of space group P4/nbm.", "The crystal lies 46 meV per atom above another structure of this formula, one from the Materials Project in space group I4_1/a."]}, "run_times": {"this_property": ["Our DFT code, r²SCAN single point (12 atoms, 48 k-points): 6 s on 4 vCPUs (AMD EPYC).", "Our DFT code, HSE06 single point with band energies (12 atoms, 36 k-points, bands at 1 k-point): 20 s on 16 vCPUs (AMD EPYC).", "Our DFT code, r²SCAN single point with band energies (12 atoms, 108 k-points, bands at 4 k-points): 7 s on 4 vCPUs (AMD EPYC).", "Our DFT code, r²SCAN DFPT Γ-point phonons, permittivity and Born charges with their ground state (12 atoms, 48 k-points, further k-points of its own for the field's response): 15 s on 16 vCPUs (AMD EPYC).", "pydefect, finite-size charge corrections, 12 runs: 2 to 3 s each on 4 vCPUs (AMD EPYC), summing to 30 s.", "Our DFT code, r²SCAN single point, 4 runs (48 atoms, 1 k-point): from 10 s to 54 s (spin-polarised, charged cell) on 4 vCPUs (Intel Xeon), summing to 2.2 min.", "Its runs, timed or not, include those on the perfect crystal, and any on an element, but not those behind its hull of competing phases."]}}